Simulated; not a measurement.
{"formula": "SrGe2", "space_group": "P-3m1", "property": "relaxed structure and ground state", "method": {"name": "PBE", "program": "VASP 6.6.1", "in_general": "The crystal is relaxed with density functional theory in VASP, a plane-wave PAW code, using PBE, a GGA functional, with spin. DFT starts from a learned potential's guess (PET-MAD or PET-OMat) where that lies near the starting structure, and from the starting structure too where the guess goes far. A few collinear magnetic orders are tried wherever a moment survives, and the relaxation keeps the starting symmetry unless such an order lowers it. All this is at 0 K, for perfectly ordered crystals, without zero-point energy, spin–orbit coupling, a Hubbard U or long-range dispersion forces. VASP gives the energies, forces and stresses, and our own optimiser moves the atoms and the cell, with the stress corrected for the finite cutoff."}, "structure": {"cell": {"a": 4.171, "c": 5.182}, "sites": [["Sr", "1a", 0, 0, 0], ["Ge", "2d", "1/3", "2/3", 0.4029]], "relaxed_in": "PBE", "starting_structure": "a measured one from the Crystallography Open Database", "before_relaxation": {"space_group": "P-3m1", "cell": {"a": 4.104, "c": 5.165}, "sites": [["Sr", "1a", 0, 0, 0], ["Ge", "2d", "1/3", "2/3", 0.406]]}}, "values": {"volume_Å3_per_atom": 26.03, "density_g_per_cm3": 4.95, "formation_energy_eV_per_atom": -0.499, "band_gap_eV": 0.0, "magnetic_order": "none"}, "measured": ["Measured at an unlisted temperature: a = 4.104 Å and c = 5.165 Å (Zeitschrift für Naturforschung B 34, 524, 1979; COD 7221212). That crystal was made under high pressure. The relaxed volume is 3.6% larger. In the measured cell, the relaxed fractional coordinates put every atom within 0.02 Å of its measured place."], "notes_on_the_results": {"notes": ["Relaxed SrGe₂: space group P-3m1, 3 atoms in the primitive cell, 26.03 Å³ per atom, 4.95 g/cm³", "Neighbours: Sr has 6 Ge at 3.19 Å [octahedron, angles 82 to 98°]. Ge has 3 Ge at 2.61 Å and 3 Sr at 3.19 Å.", "Formation energy: −0.499 eV per atom, from fcc Sr (space group Fm-3m) and Ge (space group Fd-3m).", "Magnetism: no moments survive from a start with parallel spins.", "Band gap (PBE): none, as the valence and conduction bands overlap, by at least 0.32 eV. The density of states at the Fermi level, averaged over about 0.1 eV, is 0.13 per eV per atom."]}, "run_times": {"this_calculation": ["VASP, PBE single point (3 atoms, 72 k-points, spin-polarised, light settings): 10 s on 16 vCPUs (AMD EPYC).", "The learned potential PET-OMat, finite-difference Hessian to precondition DFT's relaxation, 3 runs (3 atoms): 9 to 11 s each on 4 vCPUs (Intel Xeon), summing to 30 s.", "VASP, PBE relaxation, 3 runs (3 atoms, 3 steps): from 24 s (288 k-points) to 91 s (1,764 k-points) on 16 vCPUs, summing to 2.4 min.", "VASP, PBE single point with band energies (3 atoms, 800 k-points, bands at 878 k-points): 89 s on 16 vCPUs (Intel Xeon).", "Together these used 67 vCPU-minutes."]}}